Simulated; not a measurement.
{"property": "capture of carriers at a defect's level", "host": "α-Al₂O₃", "formula": "Al2O3", "space_group": "R-3c", "defect": "F on a site of O next to F on a site of O", "symbol": "F_O–F_O", "level": "(-1/-2)", "method": "Every value is calculated by DFT, and not measured, in our plane-wave PAW DFT code. Each is under its method's name: the screened hybrid HSE06; DD-r²SCAN, which is r²SCAN with a share of 1/ε∞ = 0.322 of unscreened exact exchange; the middle-range hybrid HISS; or plain r²SCAN, whose gap is too narrow. The cell has 190 sites, on r²SCAN's lattice, with one mean-value k-point and smooth cutoffs centred on 510 eV (HSE06 and HISS) and 570 eV (DD-r²SCAN and r²SCAN). Each charge's start came from a search of many sites, shapes and spins in r²SCAN and HSE06, on an earlier build. HSE06 relaxed those starts. To find two states that a downhill path joins, one charge's structure is then given the other charge and relaxed. Each method relaxed both states at those spins, and followed each along the line through the minima, with closed shells kept unpolarised. Lower electronic states were searched for at both minima's structures, and not at the other points. The points take a looser SCF tolerance than the default, which moved a test's energy by under 0.2 meV. Where the carrier leaves its orbital on the defect, the difference of the two curves is extended as a straight line. Levels have Kumagai and Oba's correction (Phys. Rev. B 89, 195205), and count from that method's own band edges. The ions beyond the cell are added, as a second vibration that a point charge displaces, to the relaxation energies, Huang–Rhys factors, light, barriers and cross-sections. Cross-sections follow Alkauskas, Yan and Van de Walle (Phys. Rev. B 90, 075202), on each method's anharmonic curves. All take HSE06's electron–phonon coupling with the bands within 26 meV of the edge, uncorrected for the cell's charge, and a point charge's Sommerfeld factor at HSE06's harmonic mean mass. That analysis is by our own code. There is no spin–orbit coupling, dispersion term, vibrational entropy or narrowing of the gap by vibrations.", "lab_check": {"result": "This kind missed most of the marks that were set before it was compared with measurements. Only its levels passed. The figures are HSE06's, mostly for Si, Ge and GaN, and no gate oxide or silicon nitride was checked.", "levels": "Passed in HSE06 and DD-r²SCAN, and missed in the other two. 55 of 57 were found, and missed by 0.13 eV on average (10% of the gap), and by up to 0.67. DD-r²SCAN's missed by 0.13, HISS's by 0.18 and r²SCAN's by 0.28. Differences within a host missed by 0.14 eV, which is 90% of their mean size, though those over 0.2 eV had the right sign in 93% of pairs. The only three in oxides (Ga₂O₃ and ZnO) were all about 0.4 eV too shallow (34 to 71% of their depth). HSE06's gaps of GaN and AlN are 8% too narrow, and the other hybrids' 5 to 16% too wide. Oxides' gaps may be further off.", "relaxation_energies": "Missed. 20 were too large by 0.17 eV on average (53% of the measured mean), as an offset and not a factor, and the other hybrids' were larger still. In GaN about 0.07 eV of that comes from how the measured ones are defined. Changes within a host were good to 28%, and those over 0.1 eV had the right sign in 96% of pairs. Ten phonon energies were 37% too low, largely as they leave out the ions beyond the cell.", "light": "Missed. All 16 energies were too low, by 0.45 eV on average (17%; DD-r²SCAN's missed by 12% and HISS's by 11%) and by up to 1.3 in ZnO, though changes over 0.2 eV within a host all had the right sign. Ten widths in GaN were within 11% on average, but their order was unreliable.", "cross_sections": "Missed badly. 30 of 44 got a value. The 16 that release under three times their relaxation energy were off by a median factor of 10, and by up to 10⁵. The other 14 were off by a median factor of about 6,000, and by up to 10¹⁰ or more, nearly all too low, as were all 7 at attractive centres.", "barriers": "Missed. The cross-sections' own had a value for only 11, which missed by 0.02 eV on average, or as much as their size. Of the 16 classical barriers on the curves, 8 were under 0.1 eV, and the rest were 0.12 to 2.3 eV. So a high barrier or a small cross-section here doesn't show that the real capture is slow."}, "known_error": "A random sample, of 69 levels of 25 defects, was repeated in HSE06 in a cell about twice as large, at one k-point. In gaps over 2 eV the levels moved by 0.3% of the gap on average, the relaxation energies by 1.5% of their mean and the barriers by 5% of theirs. In narrower gaps those were 1.3%, 7% and 27%, the last mostly in a few cases. Cross-sections typically moved under twofold, but at worst by over 10⁵ (in Ge). By the later, fuller set of those repeats, about one in nine distances between the minima, and one in seven Huang–Rhys factors, moved by 10% or more. Searching 26 crossings in all coordinates changed their barriers by about 20% of their mean, and lowered 5 by over 0.1 eV. In a small cell, VASP's HSE06 repeated 172 sums of the two relaxation energies to 0.3% of their mean in the wider gaps, and to 0.5% in the narrower. In one more it ended in another electronic state, and was 55% higher. A barrier that rests on an extended curve is rough. Searching 61 defects again, with three times the random moves, found a lower state at 7 of their 183 stable charges (4%).", "definitions": "Q is the mass-weighted distance along the straight line from the higher charge's minimum (x = 0) to the lower's (x = 1). A charge's relaxation energy is its energy at the other's structure above its own minimum. Its phonon energy is from the cell's curvature along Q about that minimum, and its Huang–Rhys factor counts the phonons in its relaxation. A barrier on the curves is the least classical energy at which the two states meet, with the carrier at its band's edge. Tunnelling or a crossing off the line can make a real activation energy far lower, and a repulsive centre's field adds to it. Marcus's is (released − λ)²/4λ, for the mean relaxation energy λ, where the two are within twofold. A capture is inverted if it releases more than the final charge's relaxation energy. Light's energies are vertical ones, between the level and that band's edge. They're given where they lie in the gap and both charges keep the carrier on the defect, and don't show that it glows. A width is at half height, for a Gaussian. It takes one vibration along the line for all those in the cell, and so is narrower than they would give wherever soft and stiff ones both take part. A cross-section is for direct capture by many phonons alone, into one final structure, and is the coefficient over √(3kT/m), with the density-of-states mass. It leaves out capture through excited or hydrogen-like states, other vibrations, Auger capture and light, so a real one can be far larger. The carrier is taken to be in its band, though many oxides trap holes by themselves. A host's atom between the sites, with an empty site beside it, has sometimes just swung aside by about 1 Å, with its bonds whole. A small v is a vacancy.", "notes_with_values_in_HSE06_unless_they_name_another_method": ["Some of these results are doubtful; see the notes after them."], "band_gap_eV": {"HSE06": 8.11, "DD-r²SCAN": 10.15, "HISS": 9.45, "r²SCAN": 7.15}, "level_above_valence_band_eV": {"HSE06": 7.3, "DD-r²SCAN": 8.6, "HISS": 8.08, "r²SCAN": 6.63}, "distance_between_the_minima_u½Å": {"HSE06": 4.28, "DD-r²SCAN": 4.73, "HISS": 4.47, "r²SCAN": 4.17}, "longest_move_of_an_atom_Å": {"HSE06": 0.56, "DD-r²SCAN": 0.59, "HISS": 0.58, "r²SCAN": 0.53}, "part_of_each_relaxation_energy_from_ions_beyond_the_cell_eV": 0.39, "states": [{"charge": -1, "net_spin_μB": 1, "structure_in_HSE06": "One F lies between the sites, with 2 Al at 1.75 to 2.28 Å, 1 F at 2.08 Å and 2 O at 2.21 to 2.23 Å. One F lies 0.97 Å from a 4-fold site of O, with 2 Al at 1.77 to 1.99 Å, 1 F at 2.08 Å and 1 O at 2.19 Å. A 4-fold site of O is empty, 2.88 Å from the F and 3.22 Å from the F. Those two atoms are 2.08 Å apart.", "relaxation_energy_eV": {"HSE06": 1.6, "DD-r²SCAN": 1.72, "HISS": 1.67, "r²SCAN": 1.6}, "phonon_energy_meV": {"HSE06": 27, "DD-r²SCAN": 27, "HISS": 27, "r²SCAN": 27}, "Huang_Rhys_factor": {"HSE06": 48.0, "DD-r²SCAN": 53.0, "HISS": 51.0, "r²SCAN": 49.0}}, {"charge": -2, "net_spin_μB": 0, "structure_in_HSE06": "One F lies between the sites, with 2 Al at 1.77 to 2.06 Å, 1 F at 2.13 Å and 3 O at 2.18 to 2.27 Å. One F lies 0.82 Å from a 4-fold site of O, with 3 Al at 1.78 to 2.15 Å, 1 F at 2.13 Å and 1 O at 2.28 Å. A 4-fold site of O is empty, 3.04 Å from the F and 3.15 Å from the F. Those two atoms are 2.13 Å apart. Of the host's other atoms, these have drawn together: Al–Al from 3.22 to 2.55 Å and Al–Al from 3.50 to 2.75 Å. Of the host's other atoms, these have drawn apart: Al–O from 1.97 to 2.61 Å and Al–O from 1.97 to 2.84 Å.", "relaxation_energy_eV": {"HSE06": 1.52, "DD-r²SCAN": 1.7, "HISS": 1.71, "r²SCAN": 1.45}, "phonon_energy_meV": {"HSE06": 31, "DD-r²SCAN": 31, "HISS": 32, "r²SCAN": 30}, "Huang_Rhys_factor": {"HSE06": 40.0, "DD-r²SCAN": 46.0, "HISS": 45.0, "r²SCAN": 38.0}}], "electron_capture": {"reaction": "F_O–F_O(-1) + e⁻ → F_O–F_O(-2)", "centre": "repulsive", "energy_released_eV": {"HSE06": 0.82, "DD-r²SCAN": 1.55, "HISS": 1.36, "r²SCAN": 0.52}, "barrier_on_the_curves_eV": {"DD-r²SCAN": 0.01, "HISS": 0.03}, "Marcus's_barrier_eV": {"HSE06": 0.09, "DD-r²SCAN": 0.0, "HISS": 0.02, "r²SCAN": 0.17}, "absorbed_light_that_frees_the_carrier_eV": {"HSE06": 2.41, "DD-r²SCAN": 3.27, "HISS": 3.03, "r²SCAN": 2.12}, "doubts_on_the_cross_section": "With the coupling at F_O–F_O(-1) instead, HSE06 gives 2.1e-18 cm².", "direct_multiphonon_cross_section_at_300_K_cm²": {"HSE06": 1e-19, "DD-r²SCAN": 6.2e-18, "HISS": 2.7e-18, "r²SCAN": 3.3e-21}, "its_range_among_the_hybrids_in_decades": 1.8, "in_HSE06": {"coupling_eV_per_u½Å": 0.0049, "coupling_taken_at": "F_O–F_O(-2)", "Sommerfeld_factor_at_300_K": 0.011, "coefficient_at_300_K_cm³_per_s": 2e-12, "cross_section_cm²": {"150 K": 6.6e-21, "450 K": 4e-19}, "its_activation_energy_near_300_K_eV": 0.09}}, "hole_capture": {"reaction": "F_O–F_O(-2) + h⁺ → F_O–F_O(-1)", "centre": "attractive", "energy_released_eV": {"HSE06": 7.3, "DD-r²SCAN": 8.6, "HISS": 8.08, "r²SCAN": 6.63}, "barrier_on_the_curves_eV": {"HSE06": "over 2.5", "DD-r²SCAN": "over 2.5", "HISS": "over 2.5", "r²SCAN": "over 2.5"}, "Marcus's_barrier_eV": {"HSE06": "over 2.5", "DD-r²SCAN": "over 2.5", "HISS": "over 2.5", "r²SCAN": "over 2.5"}, "emitted_light_eV": {"HSE06": 5.7, "DD-r²SCAN": 6.88, "HISS": 6.41, "r²SCAN": 5.03}, "its_width_at_0_K_eV": {"HSE06": 0.62, "DD-r²SCAN": 0.62, "HISS": 0.62, "r²SCAN": 0.62}, "doubts_on_the_cross_section": "In HSE06 the capture releases over three times its relaxation energy, where one vibration gives far too little, and other routes usually take over. An attractive centre often captures much faster through its hydrogen-like states.", "direct_multiphonon_cross_section_at_300_K_cm²": {"HSE06": "under 1e-24", "DD-r²SCAN": "under 1e-24", "HISS": "under 1e-24", "r²SCAN": "under 1e-24"}, "in_HSE06": {"coupling_eV_per_u½Å": 0.023, "coupling_taken_at": "F_O–F_O(-1)", "Sommerfeld_factor_at_300_K": 31.0}}, "agreement_between_methods": {"the_level_lies": {"in the gap's upper half": "HSE06, DD-r²SCAN, HISS and r²SCAN"}, "the_lower_barrier_on_the_curves_is": {"the electron's": "HSE06, DD-r²SCAN, HISS and r²SCAN"}, "the_electron's_capture_is": {"not inverted": "HSE06, DD-r²SCAN, HISS and r²SCAN"}, "the_hole's_capture_is": {"inverted": "HSE06, DD-r²SCAN, HISS and r²SCAN"}, "range_of_λ_among_the_hybrids_as_percent_of_its_mean": 9}, "atoms_in_HSE06": {"orbital_that_takes_the_carrier": "By Löwdin's projections at x = 0.4 and one k-point, which can make like atoms differ, it has 24% on Al2 (mostly s), 21% on Al5 (mostly s), 13% on Al1 (mostly p) and 11% on Al6 (mostly p), and 2% on the half of the atoms that is furthest from the defect.", "bonds_and_near_distances_that_change_most_Å_from_-1_to_-2": ["Al1–O7 2.171 → 2.835", "Al1–O2 2.052 → 2.608", "Al3–F2 2.374 → 2.151", "Al7–F1 2.281 → 2.059", "Al5–O6 2.108 → 2.264", "Al6–O1 1.889 → 2.022"], "columns": "atom | place at x = 0, in Å from the defect's middle | move to x = 1, in Å | moments at x = 0 and 1, in μB", "nearest_atoms": ["F1 | 1.02 -0.39 -0.68 | 0.13 -0.12 -0.19 | 0.04 0.00", "F2 | 0.71 1.21 0.62 | 0.05 -0.15 -0.10 | 0.04 0.00", "Al1 | -1.12 -2.19 -0.67 | -0.20 0.31 0.42 | 0.10 0.00", "Al2 | -3.30 -0.97 0.80 | -0.12 -0.02 0.09 | 0.16 0.00", "Al3 | 1.44 -1.03 0.90 | -0.05 0.06 -0.07 | 0.01 0.00", "Al4 | 1.44 1.93 -0.82 | 0.03 0.01 -0.03 | 0.01 0.00", "Al5 | -1.03 0.41 -1.28 | 0.10 -0.06 -0.13 | 0.18 0.00", "Al6 | -1.01 0.53 1.35 | -0.11 -0.11 -0.11 | 0.15 0.00", "O1 | -0.37 2.00 2.35 | 0.01 -0.03 -0.07 | 0.00 0.00", "O2 | -0.40 -1.06 -2.23 | 0.08 0.12 -0.25 | 0.01 0.00", "O3 | 2.23 0.65 -2.23 | 0.06 0.06 -0.04 | 0.00 0.00", "Al7 | 1.35 -0.90 -2.88 | 0.06 0.02 0.00 | 0.00 0.00", "O4 | 0.64 3.44 0.03 | 0.01 -0.04 0.01 | 0.00 0.00", "O5 | 0.59 -2.53 0.11 | -0.05 0.02 0.03 | 0.00 0.00", "O6 | -1.77 1.82 0.09 | -0.01 -0.04 0.02 | 0.06 0.00", "O7 | -0.30 -3.58 -2.12 | 0.05 -0.03 -0.10 | 0.00 0.00"]}, "curves_in_HSE06": {"columns": "x | Q in u½Å | the cell's energy in eV above its own minimum, of F_O–F_O(-1) | of F_O–F_O(-2). Brackets mark a point that the curve leaves out, as one charge's electrons are changing their state there or before it, and a dash one that wasn't obtained.", "points": ["-0.89 | -3.79 | 2.680 | (4.445)", "-0.72 | -3.07 | 1.467 | (3.202)", "-0.53 | -2.25 | 0.659 | (2.315)", "-0.33 | -1.41 | 0.217 | (1.737)", "0.00 | 0.00 | 0.000 | 1.122", "0.20 | 0.86 | 0.054 | 0.815", "0.40 | 1.71 | 0.199 | 0.523", "0.60 | 2.57 | 0.427 | 0.264", "0.80 | 3.43 | 0.753 | 0.074", "1.00 | 4.28 | 1.204 | 0.000", "1.28 | 5.50 | 2.123 | 0.189", "1.49 | 6.40 | 3.084 | 0.631", "1.71 | 7.33 | 4.380 | 1.430", "1.93 | 8.25 | 6.032 | 2.634"]}, "host_crystal": {"primitive_cell_Å": ["-4.7596 0.0000 0.0000", "2.3798 -4.1219 0.0000", "-2.3798 1.3740 4.3321"], "supercell_matrix": [[-2, -3, -1], [0, 2, -1], [3, 0, -1]], "nearest_image_Å": 12.7, "means_over_directions_in_r²SCAN": {"optical_permittivity": 3.1, "static_permittivity": 10.1, "mean_longitudinal_optical_phonon_meV": 108}, "masses_of_one_band_and_valley_in_HSE06": {"electron": {"density_of_states": 0.38, "harmonic_mean": 0.38}, "hole": {"density_of_states": 2.1, "harmonic_mean": 0.9}}}, "notes_on_the_results": {"notes_with_values_in_HSE06_unless_they_name_another_method": ["This F_O–F_O(-1) lies 0.35 eV above the lowest that was found at that charge, and so is metastable. The level between the two charges' lowest states is at 7.65 eV from the valence band's edge.", "In F_O–F_O(-1), F has left its site.", "F_O–F_O(-1) is never the lowest charge (a negative U), by at least 0.08 eV: 0 and -2 are equal at 7.73 eV from the valence band's edge.", "In F_O–F_O(-2), F has left its site."]}, "run_times": ["HSE06 relaxation and search for lower electronic states in our DFT code, 4 runs (190 atoms): 19 to 30 s each on one H100.", "HSE06 in our DFT code: both charges' relaxations, the points of both curves, and the searches for lower electronic states (190 atoms): 176 s on one H100.", "HSE06 relaxation of the perfect supercell, and band edges in the primitive cell, in our DFT code (190 atoms): 22 s on one H200.", "HSE06 electron–phonon couplings with the band edges in our DFT code (190 atoms): 117 s on one H100.", "DD-r²SCAN in our DFT code: both charges' relaxations, the points of both curves, and the searches for lower electronic states (190 atoms): 231 s on one H100.", "DD-r²SCAN relaxation of the perfect supercell, and band edges in the primitive cell, in our DFT code (190 atoms): 15 s on one H100.", "HISS in our DFT code: both charges' relaxations, the points of both curves, and the searches for lower electronic states (190 atoms): 250 s on one H100.", "HISS relaxation of the perfect supercell, and band edges in the primitive cell, in our DFT code (190 atoms): 28 s on one H200.", "r²SCAN in our DFT code: both charges' relaxations, the points of both curves, and the searches for lower electronic states (190 atoms): 768 s on 32 vCPUs (AMD EPYC 9755).", "r²SCAN relaxation of the perfect supercell, and band edges in the primitive cell, in our DFT code (190 atoms): 20 s on 32 vCPUs (Intel Xeon)."]}